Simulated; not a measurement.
{"formula": "Tl3Er2TmS6", "space_group": "C2/m", "property": "relaxed structure and formation energy", "method": {"name": "r²SCAN+rVV10", "program": "our DFT code"}, "notes": ["A learned potential took the relaxation's first steps, and DFT finished it. No distortion of lower symmetry was looked for, except any that an order of spins or orbitals brings, so the crystal may be unstable against one.", "The values with spin–orbit coupling rest on a further run, with no atom moved. All the others leave it out. In our tests on six compounds, our DFT code and VASP differed by 0.01 eV per atom on average in the coupling's effect on the formation energy.", "The hull is built from a list of measured and predicted phases of these elements, in the same method. Most of those were relaxed by a learned potential and then loosely by DFT, which in a few left the potential's cell as it was.", "A label such as Tl1 counts that element's sites, in the structure's order.", "Our list of phases has no other structure of this formula, so none was compared.", "Er and Tm are calculated as trivalent, with their 4f electrons held in the core, so those moments and levels are left out. Their PAW files are pslibrary's, regenerated with an added f projector that was set by agreement with VASP.", "Holding 4f in the core leaves false steps in formation energy from one lanthanide to the next. The energy above the hull mostly cancels these steps. A frozen 4f shell overstates the lanthanides' contraction. In our r²SCAN tests against measured cells, insulators' volumes were typically 2% too large with Pr or Nd and 1 to 2% too small with Dy to Tm, against 0.5% too large with Y, La or Lu. Tm's empty 4f level may really lie below the conduction band, and narrow the gap.", "The gap in r²SCAN+rVV10 is typically 20 to 30% too narrow, by our tests.", "With spin–orbit coupling a gap in r²SCAN+rVV10 is usually too narrow, so it needn't be nearer the real one than the gap without.", "Its values with spin–orbit coupling are our DFT code's without it, plus the changes that VASP finds in r²SCAN, since our DFT code can't add it with our PAW files that hold 4f electrons in the core."], "values": {"formation_energy_eV_per_atom": -1.741, "energy_above_hull_meV_per_atom": 0, "band_gap_eV": 1.57, "gap_is_direct": false, "least_direct_gap_eV": 2.15, "density_g_per_cm3": 7.23, "volume_Å3_per_atom": 25.07, "magnetic_order_without_4f_moments": "none", "formation_energy_with_spin_orbit_eV_per_atom": -1.705, "band_gap_with_spin_orbit_eV": 1.45, "least_direct_gap_with_spin_orbit_eV": 1.91, "dimensions_of_bonding": 3, "is_polar": false, "nearest_neighbours_Å": {"Tm–S": 2.7, "Er–S": 2.71, "Tl–S": 3.2}, "neighbours": {"Tl1": "6 S (4 at 3.20 and 2 at 3.21 Å) [TlS₆ octahedron, angles 76 to 104°]", "Tl2": "6 S (4 at 3.20 and 2 at 3.21 Å) [TlS₆ octahedron, angles 76 to 104°]", "Er": "6 S at 2.71 Å [ErS₆ octahedron, angles 86 to 93°]", "Tm": "6 S at 2.70 Å [TmS₆ octahedron, angles 87 to 93°]", "S1": "1 Tm at 2.70 Å, 2 Er at 2.71 Å and 3 Tl (2 at 3.20 and 1 at 3.21 Å)", "S2": "1 Tm at 2.70 Å, 2 Er at 2.71 Å and 3 Tl (2 at 3.20 and 1 at 3.21 Å)"}, "shortest_distances_of_other_pairs_Å": {"Tl–Tl": 3.94, "Er–Er": 3.94, "Er–Tm": 3.94}, "lowest_mixture_of_other_formulas": [{"formula": "TlErS2", "space_group": "R-3m", "share_of_atoms": 0.667, "formation_energy_eV_per_atom": -1.74, "structure_is_from": "the Materials Project"}, {"formula": "TlTmS2", "space_group": "R-3m", "share_of_atoms": 0.333, "formation_energy_eV_per_atom": -1.743, "structure_is_from": "the Materials Project"}], "energy_above_that_mixture_meV_per_atom": 0}, "structure": {"cell": {"a": 6.821, "b": 11.816, "c": 7.803, "beta": 106.95}, "sites": [["Tl", "2a", 0, 0, 0], ["Tl", "4g", 0, 0.3331, 0], ["Er", "4h", 0, 0.1667, 0.5], ["Tm", "2d", 0, 0.5, 0.5], ["S", "4i", 0.2339, 0, 0.6978], ["S", "8j", 0.2319, 0.334, 0.6975]], "relaxed_in": "r²SCAN+rVV10", "before_relaxation": {"source": "a calculated one from the Alexandria database", "space_group": "C2/m", "cell": {"a": 6.908, "b": 11.966, "c": 7.87, "beta": 107.02}, "sites": [["Tl", "2a", 0, 0, 0], ["Tl", "4g", 0, 0.3332, 0], ["Er", "4h", 0, 0.1667, 0.5], ["Tm", "2d", 0, 0.5, 0.5], ["S", "4i", 0.2332, 0, 0.6959], ["S", "8j", 0.2313, 0.3339, 0.6956]]}}, "notes_on_the_results": {"notes": ["Through its 6 S, each Tl shares edges with 6 Tl, 4 Er and 2 Tm, and corners with 4 Er and 2 Tm. Through its 6 S, Er shares edges with 6 Tl, 3 Er and 3 Tm, and corners with 6 Tl. Through its 6 S, Tm shares edges with 6 Tl and 6 Er, and corners with 6 Tl.", "The formation energy is relative to hcp Tl, hcp Er (taken without spin, though weak 5d moments would lower that metal by about 20 meV per atom in r²SCAN with 4f frozen), hcp Tm (taken without spin, though weak 5d moments would lower that metal by about 25 meV per atom in r²SCAN with 4f frozen) and orthorhombic S₈.", "No moments survive from a start with parallel spins.", "The band gap is indirect, from the zone-boundary point k = (0, 0, 0.5) to the zone-boundary point k = (0, 1, 0). The least direct gap lies at the zone-boundary point k = (0, 0, 0.5). Here k is in the reciprocal axes of the conventional cell.", "In VASP's r²SCAN, the gap with spin–orbit coupling is 1.51 eV, against 1.62 eV without it. Its band edges weren't searched for again with spin–orbit coupling, so its gap with that may be too wide."], "on_the_method": {"known_error": "On compounds with a large volume per atom in our tests, it missed measured formation enthalpies by 0.06 eV per atom and volumes by 1.7% on average. Its competing phases and elements may have used any of our builds. Put on one zero, their energies agreed within 0.13 meV per atom in nine of ten, but about one magnetic run in fifty ended in another state."}}, "run_times": {"relaxation_and_ground_state": ["The learned potential PET-OMat, first guess at the structure, which DFT may not use (12 atoms): 8 s on 4 vCPUs (AMD EPYC).", "Our DFT code, r²SCAN+rVV10 single point (12 atoms, 40 k-points, spin-polarised): 17 s on 4 vCPUs (Intel Xeon).", "Our DFT code, r²SCAN+rVV10 relaxation, 2 runs (12 atoms): 8 s (40 k-points, 6 steps) and 17 s (160 k-points, 3 steps) on 16 vCPUs (Intel Xeon).", "Our DFT code, r²SCAN+rVV10 single point with band energies, 2 runs (12 atoms, 40 k-points): 8 s (bands at 45 k-points) and 17 s (bands at 76 k-points) on 16 vCPUs (Intel Xeon)."]}}